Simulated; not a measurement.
{"formula": "K2NaTlCl6", "space_group": "P2_1/c", "property": "band gap", "method": {"name": "HSE06, without phonons or spin–orbit coupling, but for the values that name the coupling", "program": "dft", "known_error": "In our tests on 150 semiconductors to which it gave 1 to 4 eV, HSE06 missed the measured gap by 0.3 eV on average, and was up to about 1 eV too narrow in ionic ones."}, "notes": ["The change that spin–orbit coupling makes to the gap is from HSE06 made self-consistent with it.", "Coordinates of k are in the reciprocal axes of the conventional cell."], "caution": "The crystal's structure or ground state is in some doubt; see the notes after the results.", "values": {"band_gap_eV": 3.63, "gap_type": "indirect", "valence_top_at": "zone-boundary point k = (0.5, 0, 0)", "conduction_bottom_at": "Γ", "least_direct_gap_eV": 3.7, "least_direct_gap_at": "Γ", "band_gap_with_spin_orbit_eV": 3.63, "least_direct_gap_with_spin_orbit_eV": 3.69}, "structure": {"cell": {"a": 7.041, "b": 7.494, "c": 12.356, "beta": 124.35}, "sites": [["K", "4e", 0.2222, 0.081, 0.7506], ["Na", "2a", 0, 0, 0], ["Tl", "2d", 0.5, 0, 0.5], ["Cl", "4e", 0.1473, 0.1867, 0.4504], ["Cl", "4e", 0.269, 0.7037, 0.4509], ["Cl", "4e", 0.3572, 0.0213, 0.2564]], "relaxed_in": "r²SCAN+rVV10", "starting_structure": "a calculated one from the Alexandria database"}, "ground_state": {"method": "r²SCAN+rVV10", "program": "dft", "energy_above_hull_meV_per_atom": 0, "band_gap_eV": 2.83, "band_gap_with_spin_orbit_eV": 2.84, "magnetic_order": "none"}, "notes_on_the_results": {"notes": ["The remaining notes are on the crystal's structure and ground state.", "Learned potentials relaxed some other structures of this formula and put them higher, and DFT didn't calculate them, so one may still be lower."]}, "run_times": {"this_property": ["HSE06 single point with band energies (20 atoms, 24 k-points, bands at 5 k-points): 36 s on 32 vCPUs (Intel Xeon).", "HSE06 single point with band energies (20 atoms, 8 k-points, bands at 1 k-point): 15 s on 16 vCPUs (AMD EPYC).", "HSE06+SOC single point with band energies (20 atoms, 8 k-points, bands at 1 k-point): 70 s on 32 vCPUs (Intel Xeon).", "Together these used 61 vCPU-minutes."]}}